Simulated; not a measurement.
{"formula": "NaRhZrO4", "space_group": "Imma", "property": "point defect", "of": {"defect": "O vacancy", "site": ["O", "8h", 0, 0.0485, 0.2469]}, "method": {"name": "HSE06 supercell at one k-point, with the atoms held where r²SCAN left them after a search in PBEsol, and corrected for its size", "program": "VASP 6.6.1, with our DFT code for the band gap and the permittivities, and pydefect 0.10.1 for the correction", "known_error": "Seven anion vacancies' levels were 0.5 eV from measured ones on average."}, "notes": ["Charges from +2 to −2 were calculated, in a supercell of 84 atoms whose images lie 10.7 Å apart. There, at one mean-value k-point, away from Γ, VASP relaxed eleven defect structures with PBEsol, and then, with r²SCAN, the best at each charge that the defect held. A relaxation stops, often at its first step in the second functional, once it is predicted to gain under 4 meV more in the first or 8 meV in the second, and that gain is counted. One that runs out of steps may have up to 50 meV left. The size correction (after Kumagai and Oba) uses a static permittivity of 17 to 20 by axis. Of two sites it is on the one that is lowest at a charge of +2, by 0.37 eV in PBEsol. Its other charges were started only there, and on another site its levels may differ.", "The remaining notes are on the crystal's structure and ground state.", "In our tests on compounds of Rh, Ir, Pd, Pt or Au with oxygen or a halogen, the gap in r²SCAN was typically 30 to 50% narrower than HSE06's, which may itself be too wide."], "caution": "Some of these results are doubtful; see the notes after them.", "values": {"host_band_gap_eV": 3.08, "stable_charges": [1, 0, -1, -2], "transition_levels": [{"charges": "+1/0", "above_valence_band_eV": 0.41, "below_conduction_band_eV": 2.67}, {"charges": "0/-1", "above_valence_band_eV": 1.69, "below_conduction_band_eV": 1.39}, {"charges": "-1/-2", "above_valence_band_eV": 2.54, "below_conduction_band_eV": 0.54}]}, "structure": {"cell": {"a": 6.469, "b": 6.528, "c": 8.451}, "sites": [["Na", "4e", 0, 0.25, 0.6178], ["Rh", "4c", 0.25, 0.25, 0.25], ["Zr", "4a", 0, 0, 0], ["O", "8h", 0, 0.0485, 0.2469], ["O", "8i", 0.2067, 0.25, 0.0043]], "relaxed_in": "r²SCAN", "starting_structure": "a calculated one from the Alexandria database"}, "ground_state": {"method": "r²SCAN", "program": "our DFT code", "energy_above_hull_meV_per_atom": 107, "magnetic_order": "none"}, "notes_on_the_results": {"notes": ["VASP then ran HSE06 on four of the defect's structures and on the perfect cell, with the atoms held. Those are the states that were stable in r²SCAN or might become so, and the hybrid hasn't tested any other charge. The valence-band top is the perfect cell's highest level, moved by r²SCAN's step from its k-point to the true top, and the gap of 3.1 eV is HSE06's by our DFT code.", "As the Fermi level rises through the gap, the defect's charge goes from +1 to 0, then −1, then −2. (+1/0) lies 0.41 eV above the valence-band top and 2.67 eV below the conduction-band bottom. (0/−1) lies 1.69 eV above the valence-band top and 1.39 eV below the conduction-band bottom. (−1/−2) lies 2.54 eV above the valence-band top and 0.54 eV below the conduction-band bottom.", "Counting from the valence-band top, the study from r²SCAN's energies, in the same gap, has (0/−1) at 1.82 eV; (−1/−2) at 2.43 eV.", "At a charge of +1, with one unpaired electron and 67% of the atoms' spin on two Rh, its 2 nearest Rh (at first 2.08 Å away) move about 0.1 Å inwards, its nearest Zr (at first 2.11 Å away) moves about 0.2 Å outwards, and its nearest Na (at first 2.26 Å away) moves about 0.1 Å inwards. At a charge of 0, its 2 nearest Rh (at first 2.08 Å away) move about 0.1 Å inwards, its nearest Zr (at first 2.11 Å away) moves about 0.2 Å outwards, and its nearest Na (at first 2.26 Å away) moves about 0.1 Å inwards. At a charge of −1, with one unpaired electron and 84% of the atoms' spin on two Rh, its 2 nearest Rh (at first 2.08 Å away) move about 0.15 Å inwards, its nearest Zr (at first 2.11 Å away) moves about 0.1 Å outwards, and its nearest Na (at first 2.26 Å away) moves about 0.15 Å inwards. At a charge of −2, its 2 nearest Rh (at first 2.08 Å away) move about 0.15 Å inwards, its nearest Zr (at first 2.11 Å away) moves about 0.1 Å inwards, and its nearest Na (at first 2.26 Å away) moves about 0.1 Å inwards.", "At a charge of +1, HSE06 leaves a force of 1.6 eV/Å, net of any in the perfect cell, on an atom, so that state might gain up to some tenths of an eV by relaxing.", "In the study in r²SCAN, the last hole at a charge of +1 is bound hardly more deeply, if at all, than one that traps itself in the perfect crystal, which gains 0.28 eV with its self-interaction avoided. So it may belong or pass to the host, and that charge may not be stable. In the study in r²SCAN, the last electron at a charge of −2 is bound hardly more deeply, if at all, than one that traps itself in the perfect crystal, which gains at least 0.78 eV with its self-interaction avoided. So it may belong or pass to the host, and that charge may not be stable. In such a compound of Rh, HSE06's gap may be too wide as well as too narrow, and the levels' depths err with it."]}, "run_times": {"this_property": ["Our DFT code, r²SCAN single point (14 atoms, 4×4×4 k-mesh): 6 s on 4 vCPUs (Intel Xeon).", "Our DFT code, HSE06 single point with band energies (14 atoms, 4×4×4 k-mesh, bands at 4 k-points): 80 s on 16 vCPUs (Intel Xeon).", "Our DFT code, r²SCAN single point with band energies (14 atoms, 5×5×5 k-mesh, bands at 4 k-points): 10 s on 4 vCPUs (Intel Xeon).", "Our DFT code, r²SCAN DFPT Γ-point phonons, permittivity and Born charges with their ground state (14 atoms, 96 k-points, further k-points of its own for the field's response): 65 s on 16 vCPUs (Intel Xeon).", "pydefect, finite-size charge corrections, 15 runs: 2 to 3 s each on 4 vCPUs, summing to 37 s.", "Its runs, timed or not, include those on the perfect crystal, and the semilocal search for the defect's structures."]}}